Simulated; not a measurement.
{"material": "amorphous Al₁O₀.₃₃N₀.₇₈ on InGaP₂", "family": "amorphous insulators on silicon, germanium and other cubic channels", "design": {"channel": "InGaP2", "host": "Al", "guest": "Al", "share": 0.2, "nitrogen": 0.7}, "what": "one periodic stack of amorphous Al₁O₀.₃₃N₀.₇₈ and InGaP₂(001), with two interfaces", "formula": "Al84Ga24In24N72O30P40", "method": "A stack is periodic, with two abrupt interfaces on InGaP₂(001), and has no native oxide, interlayer, hydrogen or fixed charge. Both of the channel's faces end in Ga and In. The insulator has just enough extra anions to take the electrons of the faces' cut bonds. The channel is an unstrained, ordered cell of eight atoms, and not a random alloy. The insulator was melted and quenched between the faces by the learned potential PET-MAD, with every mass set to 25 u, under restraints that keep the channel whole, its back bonds free of anions, the anions apart and the film unpolarised. Then r²SCAN relaxed it for up to about eight steps at one k-point, with the channel's inner planes held, and lined up the two sides by the potentials at their atoms. The insulator's edges are medians over 6 cells of the glass alone, which PET-MAD quenched and r²SCAN relaxed. They are from PBE0 with 1/ε∞ of exact exchange, in one snapshot of PET-MAD's zero-point and 300 K vibrations. The channel's edges are HSE06's at r²SCAN's lattice, with the valence edge raised as spin–orbit coupling raises r²SCAN's. The code is our DFT code, but for the channel's lattice and spin–orbit shift and the glass's ε∞, which are VASP's.", "check_against_measurements": {"summary": "This method failed its check, against internal photoemission from one group on 12 channels and photoemission from seven groups on silicon. Between channels, a change in the insulator's conduction edge over the channel's valence edge was 0.68 eV off (root mean square), where 0.5 was allowed and predicting no change gives 0.70. A change of insulator was 0.69 eV off for electrons, against 0.64, and 0.87 for holes, against 0.92. Without silica, both were about twice as far off as predicting no change. Against internal photoemission, the conduction edges of insulators other than silica lay 0.5 eV too low on silicon, on average, and 0.5 eV too high on germanium. Barriers for holes were 0.7 eV too high on average, and Al₂O₃'s and HfO₂'s on silicon 0.9 to 2.3 eV too high. Nine of the alloy channels weren't compared, SiGe among them. The channel's gap, which the barrier for electrons subtracts, is unchecked, as are the density, the permittivity and the bonds.", "properties": {}}, "caveats": ["The potential feels no long-range field, and it sets where the ions near the interface end up, and so the interface's dipole. Melting eight pairs again in r²SCAN moved their mean barriers by up to 0.7 eV, and the standard errors leave that out.", "A stack has a gap if r²SCAN gives it over 0.3 eV at its one k-point. The others are averaged in, and the mean is unsound if they are the majority.", "By our own rule, a cell is partly crystallised if its cations' strongest Bragg peak is over half a perfect crystal's. Glassy ones have 0.15 to 0.4 of it, and some lie between.", "The hybrid's gaps of these glasses can miss those of real films by about 2 eV either way. Silica's is 9.9 eV against a measured 8.9 (Afanas'ev and Stesmans, 2000)."], "this_stack": {"electron_barrier_ev": 1.742, "hole_barrier_ev": 0.883, "r2scan_gap_at_one_k_point_ev": 1.183}, "mean_of_all_stacks": {"electron_barrier_ev": 1.311, "hole_barrier_ev": 1.311, "percent_with_a_gap": 90.0}, "partly_crystallised": false, "strongest_bragg_peak_of_the_cations": 0.214, "mean_atom_of_the_channel_faces": {"bonds_to_insulator_anions": 2.0, "bonds_to_insulator_cations": 0.625, "bonds_along_the_face": 0.0, "share_with_under_four_bonds": 0.062}, "largest_force_left_ev_angstrom": 0.046, "quench_ps": 13.8, "structure_from_learned_potential": {"lattice_angstrom": [[11.355, 0.0, 0.0], [0.0, 11.355, 0.0], [0.0, 0.0, 32.953]], "sites_fractional": [["Ga", 0.032, 0.0052, 0.4331], ["In", 0.2566, 0.2437, 0.441], ["Ga", 0.9676, 0.5713, 0.4511], ["In", 0.2244, 0.7455, 0.4319], ["Ga", 0.511, 0.0408, 0.4238], ["In", 0.7709, 0.2076, 0.4379], ["Ga", 0.5157, 0.536, 0.4205], ["In", 0.7816, 0.8232, 0.423], ["P", 0.1127, 0.3831, 0.399], ["P", 0.3835, 0.1488, 0.3851], ["P", 0.1227, 0.8807, 0.3846], ["P", 0.3736, 0.6359, 0.3851], ["P", 0.6303, 0.3781, 0.3935], ["P", 0.9058, 0.1224, 0.3867], ["P", 0.6061, 0.8892, 0.3858], ["P", 0.8884, 0.6467, 0.3878], ["Ga", 0.0113, 0.2608, 0.3475], ["In", 0.2586, 0.0092, 0.3438], ["Ga", 0.0068, 0.7539, 0.343], ["In", 0.2416, 0.4895, 0.3468], ["Ga", 0.5098, 0.2645, 0.3449], ["In", 0.7571, 0.0087, 0.3432], ["Ga", 0.5006, 0.7534, 0.3429], ["In", 0.7571, 0.5058, 0.3466], ["P", 0.1144, 0.125, 0.3015], ["P", 0.3856, 0.375, 0.3015], ["P", 0.1144, 0.625, 0.3015], ["P", 0.3856, 0.875, 0.3015], ["P", 0.6144, 0.125, 0.3015], ["P", 0.8856, 0.375, 0.3015], ["P", 0.6144, 0.625, 0.3015], ["P", 0.8856, 0.875, 0.3015], ["Ga", 0.0, 0.0, 0.2584], ["In", 0.25, 0.25, 0.2584], ["Ga", 0.0, 0.5, 0.2584], ["In", 0.25, 0.75, 0.2584], ["Ga", 0.5, 0.0, 0.2584], ["In", 0.75, 0.25, 0.2584], ["Ga", 0.5, 0.5, 0.2584], ["In", 0.75, 0.75, 0.2584], ["P", 0.1144, 0.375, 0.2154], ["P", 0.3856, 0.125, 0.2154], ["P", 0.1144, 0.875, 0.2154], ["P", 0.3856, 0.625, 0.2154], ["P", 0.6144, 0.375, 0.2154], ["P", 0.8856, 0.125, 0.2154], ["P", 0.6144, 0.875, 0.2154], ["P", 0.8856, 0.625, 0.2154], ["Ga", 0.0, 0.25, 0.1723], ["In", 0.25, 0.0, 0.1723], ["Ga", 0.0, 0.75, 0.1723], ["In", 0.25, 0.5, 0.1723], ["Ga", 0.5, 0.25, 0.1723], ["In", 0.75, 0.0, 0.1723], ["Ga", 0.5, 0.75, 0.1723], ["In", 0.75, 0.5, 0.1723], ["P", 0.1144, 0.125, 0.1292], ["P", 0.3856, 0.375, 0.1292], ["P", 0.1144, 0.625, 0.1292], ["P", 0.3856, 0.875, 0.1292], ["P", 0.6144, 0.125, 0.1292], ["P", 0.8856, 0.375, 0.1292], ["P", 0.6144, 0.625, 0.1292], ["P", 0.8856, 0.875, 0.1292], ["Ga", 0.0047, 0.996, 0.0825], ["In", 0.2455, 0.2493, 0.0872], ["Ga", 0.9973, 0.5031, 0.0901], ["In", 0.2397, 0.7591, 0.0848], ["Ga", 0.4929, 0.0084, 0.087], ["In", 0.7518, 0.243, 0.0825], ["Ga", 0.51, 0.4925, 0.0868], ["In", 0.7409, 0.7578, 0.0881], ["P", 0.1035, 0.3799, 0.0472], ["P", 0.3568, 0.1087, 0.0438], ["P", 0.1063, 0.8672, 0.0331], ["P", 0.3926, 0.627, 0.0482], ["P", 0.6046, 0.3636, 0.0381], ["P", 0.8936, 0.1157, 0.0353], ["P", 0.6265, 0.8999, 0.0452], ["P", 0.871, 0.6162, 0.0499], ["Ga", 0.9918, 0.2704, 0.9979], ["In", 0.2506, 0.9878, 0.9828], ["Ga", 0.9659, 0.7203, 0.9998], ["In", 0.2657, 0.4823, 0.0118], ["Ga", 0.4573, 0.2327, 0.9993], ["In", 0.7857, 0.9685, 0.9859], ["Ga", 0.4786, 0.7899, 0.0179], ["In", 0.7787, 0.4685, 0.0046], ["N", 0.5168, 0.115, 0.9633], ["N", 0.6633, 0.8196, 0.5947], ["N", 0.6475, 0.725, 0.8846], ["N", 0.4575, 0.363, 0.662], ["N", 0.0682, 0.6023, 0.6671], ["Al", 0.8292, 0.3507, 0.5117], ["Al", 0.9218, 0.0605, 0.6187], ["Al", 0.2149, 0.8255, 0.879], ["N", 0.8727, 0.8075, 0.9606], ["N", 0.2016, 0.2828, 0.6806], ["Al", 0.4253, 0.4756, 0.8026], ["N", 0.7178, 0.57, 0.7914], ["Al", 0.9107, 0.5905, 0.6448], ["Al", 0.5903, 0.99, 0.502], ["Al", 0.7855, 0.8678, 0.639], ["Al", 0.5481, 0.9149, 0.6175], ["Al", 0.6827, 0.1357, 0.8453], ["N", 0.9066, 0.9308, 0.4658], ["Al", 0.2432, 0.2896, 0.8473], ["Al", 0.9932, 0.5665, 0.8688], ["Al", 0.2952, 0.407, 0.6582], ["N", 0.4004, 0.8564, 0.9735], ["Al", 0.3535, 0.733, 0.8311], ["Al", 0.8118, 0.3309, 0.9128], ["N", 0.1642, 0.3077, 0.5243], ["Al", 0.6283, 0.5372, 0.7448], ["Al", 0.8259, 0.3964, 0.6992], ["O", 0.1079, 0.3096, 0.9539], ["Al", 0.2194, 0.684, 0.6687], ["Al", 0.8687, 0.0914, 0.7112], ["Al", 0.6275, 0.1838, 0.9328], ["N", 0.5795, 0.1088, 0.8031], ["Al", 0.5155, 0.9371, 0.7937], ["O", 0.195, 0.5728, 0.5323], ["N", 0.9152, 0.2567, 0.7114], ["O", 0.5025, 0.9662, 0.8922], ["Al", 0.7973, 0.9257, 0.7997], ["N", 0.2622, 0.0979, 0.9267], ["Al", 0.291, 0.3277, 0.5662], ["N", 0.0989, 0.0661, 0.6213], ["N", 0.2564, 0.6636, 0.6141], ["O", 0.0176, 0.06, 0.538], ["Al", 0.4168, 0.0998, 0.7168], ["N", 0.5766, 0.0828, 0.6174], ["Al", 0.4843, 0.4347, 0.4979], ["N", 0.6341, 0.3374, 0.6056], ["Al", 0.0183, 0.4358, 0.9385], ["Al", 0.6504, 0.061, 0.6669], ["N", 0.3598, 0.7786, 0.7059], ["O", 0.5928, 0.597, 0.6324], ["N", 0.0264, 0.0414, 0.7093], ["O", 0.1774, 0.8421, 0.6634], ["Al", 0.9553, 0.2853, 0.8478], ["Al", 0.0965, 0.4533, 0.5198], ["O", 0.2729, 0.0256, 0.5422], ["N", 0.1567, 0.6781, 0.7573], ["N", 0.4287, 0.6926, 0.5588], ["Al", 0.6188, 0.494, 0.9356], ["Al", 0.9859, 0.7763, 0.5791], ["Al", 0.5859, 0.6742, 0.5826], ["Al", 0.5128, 0.3311, 0.7154], ["N", 0.948, 0.8612, 0.7925], ["Al", 0.5007, 0.2463, 0.6236], ["O", 0.0345, 0.5814, 0.9706], ["Al", 0.7261, 0.7436, 0.9357], ["N", 0.6534, 0.3456, 0.9245], ["O", 0.4283, 0.3044, 0.4734], ["Al", 0.674, 0.1136, 0.5723], ["N", 0.5786, 0.1634, 0.7034], ["O", 0.1319, 0.4455, 0.745], ["N", 0.1592, 0.0826, 0.4669], ["N", 0.3325, 0.3317, 0.8945], ["Al", 0.3061, 0.7878, 0.5847], ["Al", 0.2661, 0.9978, 0.8124], ["N", 0.4721, 0.6222, 0.8266], ["N", 0.3368, 0.1413, 0.835], ["Al", 0.4017, 0.0672, 0.5737], ["N", 0.2975, 0.0482, 0.6797], ["N", 0.8865, 0.363, 0.965], ["N", 0.2966, 0.8012, 0.4897], ["Al", 0.5147, 0.9561, 0.9475], ["N", 0.3514, 0.3525, 0.975], ["Al", 0.4048, 0.0981, 0.8862], ["O", 0.844, 0.4046, 0.5621], ["O", 0.3027, 0.5498, 0.6859], ["Al", 0.55, 0.2158, 0.4952], ["N", 0.7555, 0.9908, 0.8575], ["Al", 0.2855, 0.9754, 0.4901], ["O", 0.6464, 0.8723, 0.9519], ["Al", 0.615, 0.4422, 0.6517], ["O", 0.9179, 0.8967, 0.6081], ["N", 0.2652, 0.4148, 0.8074], ["Al", 0.1245, 0.5617, 0.6134], ["Al", 0.5013, 0.3482, 0.8819], ["N", 0.6412, 0.8435, 0.8096], ["Al", 0.9932, 0.8469, 0.922], ["O", 0.8242, 0.176, 0.5951], ["N", 0.9911, 0.0028, 0.9093], ["Al", 0.4967, 0.6555, 0.8822], ["N", 0.52, 0.5866, 0.4754], ["Al", 0.0769, 0.2037, 0.7065], ["N", 0.1846, 0.9511, 0.768], ["Al", 0.1324, 0.9922, 0.5684], ["N", 0.4666, 0.4856, 0.7492], ["N", 0.8206, 0.2189, 0.8706], ["Al", 0.8015, 0.3344, 0.6074], ["N", 0.063, 0.7018, 0.4721], ["Al", 0.0311, 0.9622, 0.7592], ["Al", 0.7327, 0.8476, 0.5455], ["N", 0.9411, 0.4835, 0.5002], ["N", 0.5274, 0.1085, 0.5382], ["N", 0.9154, 0.4953, 0.7346], ["Al", 0.6363, 0.0834, 0.7502], ["Al", 0.663, 0.6573, 0.4971], ["O", 0.1137, 0.5129, 0.9011], ["Al", 0.9249, 0.7799, 0.4887], ["Al", 0.2534, 0.2585, 0.9384], ["N", 0.8104, 0.0271, 0.6612], ["Al", 0.0706, 0.1827, 0.5058], ["Al", 0.2455, 0.3223, 0.752], ["Al", 0.1277, 0.9857, 0.6716], ["Al", 0.9883, 0.3465, 0.7542], ["N", 0.1605, 0.8017, 0.9319], ["N", 0.2335, 0.4369, 0.6042], ["N", 0.3493, 0.2028, 0.5998], ["Al", 0.1218, 0.0814, 0.8895], ["N", 0.579, 0.6747, 0.7158], ["N", 0.3721, 0.8683, 0.8039], ["N", 0.6253, 0.1081, 0.4594], ["O", 0.986, 0.7001, 0.8968], ["O", 0.7961, 0.686, 0.4685], ["Al", 0.4524, 0.2108, 0.8019], ["N", 0.0055, 0.5849, 0.8148], ["N", 0.6023, 0.8158, 0.5053], ["Al", 0.0563, 0.7417, 0.7997], ["O", 0.1115, 0.2373, 0.759], ["N", 0.6488, 0.3461, 0.5089], ["Al", 0.8694, 0.5221, 0.7875], ["Al", 0.157, 0.5328, 0.7909], ["Al", 0.0583, 0.5678, 0.7202], ["O", 0.2771, 0.5941, 0.9516], ["N", 0.5054, 0.9725, 0.7406], ["N", 0.6626, 0.4161, 0.7075], ["O", 0.9229, 0.3632, 0.803], ["Al", 0.3296, 0.8972, 0.663], ["N", 0.4882, 0.514, 0.9084], ["O", 0.5537, 0.1865, 0.8823], ["Al", 0.4221, 0.6088, 0.7146], ["Al", 0.6525, 0.7042, 0.6674], ["Al", 0.2427, 0.1658, 0.6424], ["Al", 0.3319, 0.5571, 0.5744], ["O", 0.1921, 0.9658, 0.8598], ["Al", 0.2656, 0.8195, 0.7537], ["Al", 0.8771, 0.0483, 0.5087], ["N", 0.829, 0.4481, 0.6462], ["N", 0.8709, 0.7579, 0.5395], ["N", 0.3641, 0.7514, 0.8886], ["Al", 0.1187, 0.6431, 0.9309], ["O", 0.1879, 0.7323, 0.8364], ["N", 0.3866, 0.9132, 0.6086], ["O", 0.9149, 0.4354, 0.8892], ["Al", 0.8598, 0.5737, 0.5516], ["Al", 0.6345, 0.6806, 0.818], ["O", 0.76, 0.1014, 0.9387], ["O", 0.7046, 0.5987, 0.9591], ["N", 0.0976, 0.2271, 0.8631], ["N", 0.4311, 0.4321, 0.5511], ["N", 0.3922, 0.2387, 0.7494], ["Al", 0.8516, 0.0669, 0.8943], ["Al", 0.4488, 0.7395, 0.505], ["Al", 0.3505, 0.4617, 0.9295], ["N", 0.6828, 0.5806, 0.5484], ["N", 0.8977, 0.2098, 0.4923], ["Al", 0.1678, 0.7243, 0.516], ["Al", 0.6113, 0.4243, 0.5587], ["O", 0.4314, 0.9917, 0.4718], ["N", 0.7894, 0.0361, 0.7566], ["O", 0.4988, 0.3517, 0.8276], ["N", 0.9759, 0.6122, 0.5919], ["Al", 0.5228, 0.8323, 0.7141], ["N", 0.6113, 0.8754, 0.6685], ["Al", 0.3192, 0.7505, 0.9416], ["N", 0.1384, 0.8264, 0.5609], ["O", 0.8086, 0.7162, 0.6579], ["N", 0.743, 0.0072, 0.5354], ["Al", 0.6358, 0.8835, 0.8663]]}, "structure_after_r2scan": {"lattice_angstrom": [[11.355, 0.0, 0.0], [0.0, 11.355, 0.0], [0.0, 0.0, 32.953]], "sites_fractional": [["Ga", 0.0284, 0.0022, 0.4325], ["In", 0.2524, 0.2421, 0.4444], ["Ga", 0.9544, 0.572, 0.4523], ["In", 0.22, 0.7402, 0.4316], ["Ga", 0.5062, 0.0369, 0.4238], ["In", 0.7663, 0.2032, 0.4383], ["Ga", 0.5145, 0.5307, 0.4201], ["In", 0.7786, 0.82, 0.4236], ["P", 0.1114, 0.3778, 0.3987], ["P", 0.3799, 0.1502, 0.3861], ["P", 0.1213, 0.8781, 0.3843], ["P", 0.372, 0.6327, 0.3849], ["P", 0.6296, 0.3737, 0.3932], ["P", 0.9033, 0.122, 0.3865], ["P", 0.6032, 0.8854, 0.3858], ["P", 0.8864, 0.6462, 0.3872], ["Ga", 0.0112, 0.2595, 0.3476], ["In", 0.2581, 0.0092, 0.3445], ["Ga", 0.006, 0.7531, 0.3429], ["In", 0.2391, 0.4863, 0.3472], ["Ga", 0.5072, 0.2616, 0.3451], ["In", 0.7548, 0.006, 0.3439], ["Ga", 0.4984, 0.7509, 0.343], ["In", 0.7552, 0.5043, 0.3467], ["P", 0.1144, 0.125, 0.3015], ["P", 0.3856, 0.375, 0.3015], ["P", 0.1144, 0.625, 0.3015], ["P", 0.3856, 0.875, 0.3015], ["P", 0.6144, 0.125, 0.3015], ["P", 0.8856, 0.375, 0.3015], ["P", 0.6144, 0.625, 0.3015], ["P", 0.8856, 0.875, 0.3015], ["Ga", 0.0, 0.0, 0.2584], ["In", 0.25, 0.25, 0.2584], ["Ga", 0.0, 0.5, 0.2584], ["In", 0.25, 0.75, 0.2584], ["Ga", 0.5, 0.0, 0.2584], ["In", 0.75, 0.25, 0.2584], ["Ga", 0.5, 0.5, 0.2584], ["In", 0.75, 0.75, 0.2584], ["P", 0.1144, 0.375, 0.2154], ["P", 0.3856, 0.125, 0.2154], ["P", 0.1144, 0.875, 0.2154], ["P", 0.3856, 0.625, 0.2154], ["P", 0.6144, 0.375, 0.2154], ["P", 0.8856, 0.125, 0.2154], ["P", 0.6144, 0.875, 0.2154], ["P", 0.8856, 0.625, 0.2154], ["Ga", 0.0, 0.25, 0.1723], ["In", 0.25, 0.0, 0.1723], ["Ga", 0.0, 0.75, 0.1723], ["In", 0.25, 0.5, 0.1723], ["Ga", 0.5, 0.25, 0.1723], ["In", 0.75, 0.0, 0.1723], ["Ga", 0.5, 0.75, 0.1723], ["In", 0.75, 0.5, 0.1723], ["P", 0.1144, 0.125, 0.1292], ["P", 0.3856, 0.375, 0.1292], ["P", 0.1144, 0.625, 0.1292], ["P", 0.3856, 0.875, 0.1292], ["P", 0.6144, 0.125, 0.1292], ["P", 0.8856, 0.375, 0.1292], ["P", 0.6144, 0.625, 0.1292], ["P", 0.8856, 0.875, 0.1292], ["Ga", 0.005, 0.9945, 0.0821], ["In", 0.246, 0.2484, 0.087], ["Ga", 0.998, 0.5018, 0.0898], ["In", 0.2413, 0.7574, 0.0843], ["Ga", 0.4935, 0.0071, 0.0868], ["In", 0.7522, 0.2419, 0.0821], ["Ga", 0.5106, 0.4915, 0.0867], ["In", 0.7418, 0.7567, 0.0881], ["P", 0.1025, 0.3772, 0.0467], ["P", 0.3553, 0.1045, 0.0436], ["P", 0.1051, 0.8628, 0.0325], ["P", 0.3932, 0.6232, 0.0472], ["P", 0.6033, 0.3599, 0.0376], ["P", 0.8914, 0.1114, 0.0348], ["P", 0.6269, 0.8983, 0.0447], ["P", 0.8689, 0.6116, 0.0495], ["Ga", 0.9901, 0.2648, 0.9975], ["In", 0.2495, 0.9817, 0.9821], ["Ga", 0.9636, 0.7126, 0.9989], ["In", 0.266, 0.4765, 0.0111], ["Ga", 0.4561, 0.2258, 0.9983], ["In", 0.7838, 0.9612, 0.9849], ["Ga", 0.48, 0.7862, 0.0167], ["In", 0.7787, 0.4626, 0.0037], ["N", 0.5146, 0.1064, 0.9628], ["N", 0.6591, 0.8109, 0.5942], ["N", 0.6438, 0.7161, 0.8841], ["N", 0.4524, 0.3536, 0.6611], ["N", 0.0658, 0.5934, 0.6666], ["Al", 0.8266, 0.3438, 0.5115], ["Al", 0.9174, 0.0511, 0.6191], ["Al", 0.211, 0.8163, 0.8787], ["N", 0.869, 0.7992, 0.9598], ["N", 0.1932, 0.2733, 0.6779], ["Al", 0.4221, 0.4658, 0.802], ["N", 0.713, 0.5585, 0.7908], ["Al", 0.9087, 0.581, 0.6446], ["Al", 0.5888, 0.9829, 0.5017], ["Al", 0.7805, 0.8586, 0.639], ["Al", 0.5443, 0.9057, 0.6171], ["Al", 0.6788, 0.1259, 0.8444], ["N", 0.9023, 0.9264, 0.4651], ["Al", 0.2395, 0.2787, 0.8473], ["Al", 0.9907, 0.5574, 0.8683], ["Al", 0.2893, 0.3967, 0.6573], ["N", 0.3968, 0.8501, 0.9728], ["Al", 0.3489, 0.723, 0.8308], ["Al", 0.8091, 0.3218, 0.9123], ["N", 0.1651, 0.3008, 0.5207], ["Al", 0.6238, 0.5269, 0.7441], ["Al", 0.8224, 0.3877, 0.6985], ["O", 0.1062, 0.3013, 0.9538], ["Al", 0.2169, 0.675, 0.6677], ["Al", 0.8645, 0.0831, 0.7108], ["Al", 0.6249, 0.1748, 0.9319], ["N", 0.5745, 0.0979, 0.8026], ["Al", 0.5116, 0.9258, 0.7928], ["O", 0.1936, 0.5657, 0.5302], ["N", 0.9112, 0.2476, 0.7109], ["O", 0.5001, 0.9573, 0.8917], ["Al", 0.7936, 0.9165, 0.7988], ["N", 0.2593, 0.0895, 0.9262], ["Al", 0.2903, 0.3199, 0.5653], ["N", 0.0946, 0.0561, 0.6205], ["N", 0.253, 0.6548, 0.6129], ["O", 0.015, 0.0525, 0.5368], ["Al", 0.4121, 0.0905, 0.7163], ["N", 0.5722, 0.0736, 0.6173], ["Al", 0.4844, 0.4284, 0.4977], ["N", 0.6304, 0.3283, 0.6053], ["Al", 0.0159, 0.4268, 0.9377], ["Al", 0.6454, 0.05, 0.6671], ["N", 0.3554, 0.768, 0.7051], ["O", 0.588, 0.5881, 0.6317], ["N", 0.0222, 0.0321, 0.7085], ["O", 0.1743, 0.8332, 0.6629], ["Al", 0.9515, 0.2771, 0.8474], ["Al", 0.0945, 0.4467, 0.519], ["O", 0.269, 0.0174, 0.5417], ["N", 0.1538, 0.6683, 0.7575], ["N", 0.4254, 0.6852, 0.5579], ["Al", 0.6143, 0.4841, 0.9355], ["Al", 0.9817, 0.7679, 0.5789], ["Al", 0.5817, 0.666, 0.5821], ["Al", 0.5076, 0.3215, 0.715], ["N", 0.9444, 0.8517, 0.7911], ["Al", 0.4965, 0.2357, 0.6234], ["O", 0.0305, 0.5729, 0.9698], ["Al", 0.7216, 0.7347, 0.9354], ["N", 0.6507, 0.3366, 0.9237], ["O", 0.4267, 0.299, 0.473], ["Al", 0.6703, 0.1046, 0.5726], ["N", 0.5738, 0.1537, 0.7032], ["O", 0.1297, 0.4363, 0.7446], ["N", 0.1558, 0.0762, 0.466], ["N", 0.3297, 0.3221, 0.8941], ["Al", 0.3025, 0.7796, 0.5841], ["Al", 0.262, 0.9873, 0.8118], ["N", 0.468, 0.6129, 0.826], ["N", 0.3326, 0.1315, 0.8344], ["Al", 0.398, 0.0577, 0.5735], ["N", 0.2937, 0.0394, 0.6787], ["N", 0.8844, 0.3558, 0.9642], ["N", 0.2937, 0.7947, 0.4889], ["Al", 0.5123, 0.9479, 0.9468], ["N", 0.3491, 0.3458, 0.9743], ["Al", 0.402, 0.0882, 0.8853], ["O", 0.8388, 0.3967, 0.5617], ["O", 0.2992, 0.5404, 0.6845], ["Al", 0.5464, 0.2085, 0.4954], ["N", 0.7523, 0.9816, 0.8565], ["Al", 0.2818, 0.9688, 0.4896], ["O", 0.6422, 0.8621, 0.9523], ["Al", 0.6059, 0.4322, 0.6512], ["O", 0.9123, 0.8879, 0.6075], ["N", 0.2615, 0.4046, 0.8073], ["Al", 0.1212, 0.5529, 0.6129], ["Al", 0.4985, 0.3386, 0.8812], ["N", 0.6379, 0.8329, 0.8085], ["Al", 0.9899, 0.8376, 0.9215], ["O", 0.8207, 0.1669, 0.595], ["N", 0.9876, 0.9934, 0.9088], ["Al", 0.493, 0.6463, 0.8816], ["N", 0.5179, 0.5806, 0.4749], ["Al", 0.0728, 0.1948, 0.7055], ["N", 0.1809, 0.9412, 0.7674], ["Al", 0.1283, 0.9841, 0.5679], ["N", 0.4618, 0.4751, 0.7484], ["N", 0.8167, 0.2096, 0.8699], ["Al", 0.7981, 0.3258, 0.6074], ["N", 0.0592, 0.6983, 0.4713], ["Al", 0.028, 0.9526, 0.7581], ["Al", 0.7295, 0.8402, 0.5455], ["N", 0.9375, 0.4763, 0.4999], ["N", 0.5245, 0.1003, 0.538], ["N", 0.9126, 0.4859, 0.734], ["Al", 0.6314, 0.0737, 0.7498], ["Al", 0.6612, 0.6502, 0.4968], ["O", 0.1112, 0.5041, 0.9005], ["Al", 0.9244, 0.7779, 0.4892], ["Al", 0.2513, 0.2499, 0.9382], ["N", 0.8055, 0.0169, 0.661], ["Al", 0.0672, 0.1748, 0.505], ["Al", 0.2412, 0.3136, 0.7536], ["Al", 0.1245, 0.9768, 0.6709], ["Al", 0.985, 0.3376, 0.7532], ["N", 0.1569, 0.7924, 0.9317], ["N", 0.2291, 0.4286, 0.6023], ["N", 0.3453, 0.194, 0.5989], ["Al", 0.1184, 0.0724, 0.8891], ["N", 0.5741, 0.6651, 0.7153], ["N", 0.368, 0.8573, 0.8031], ["N", 0.6218, 0.1021, 0.4591], ["O", 0.9828, 0.691, 0.8962], ["O", 0.7952, 0.6768, 0.4678], ["Al", 0.4481, 0.2007, 0.8012], ["N", 0.0019, 0.5756, 0.8143], ["N", 0.6009, 0.809, 0.504], ["Al", 0.0527, 0.7327, 0.7995], ["O", 0.1074, 0.2282, 0.7581], ["N", 0.6454, 0.3402, 0.5079], ["Al", 0.8656, 0.5119, 0.787], ["Al", 0.1531, 0.5231, 0.7907], ["Al", 0.0558, 0.5588, 0.7199], ["O", 0.2747, 0.5859, 0.9511], ["N", 0.5012, 0.962, 0.7397], ["N", 0.6583, 0.4077, 0.7061], ["O", 0.9201, 0.3538, 0.8024], ["Al", 0.3262, 0.8881, 0.6627], ["N", 0.485, 0.5039, 0.9073], ["O", 0.5496, 0.1773, 0.8818], ["Al", 0.4174, 0.5988, 0.7138], ["Al", 0.6496, 0.6929, 0.6674], ["Al", 0.2369, 0.1565, 0.6411], ["Al", 0.3281, 0.5493, 0.5737], ["O", 0.1892, 0.9567, 0.8596], ["Al", 0.2619, 0.8092, 0.7534], ["Al", 0.873, 0.0423, 0.5087], ["N", 0.8306, 0.438, 0.6456], ["N", 0.8669, 0.7498, 0.539], ["N", 0.3598, 0.7417, 0.8882], ["Al", 0.1158, 0.634, 0.9302], ["O", 0.1834, 0.7232, 0.8364], ["N", 0.383, 0.9049, 0.6079], ["O", 0.9132, 0.425, 0.8882], ["Al", 0.856, 0.5653, 0.5516], ["Al", 0.6303, 0.6705, 0.8172], ["O", 0.7568, 0.0912, 0.9378], ["O", 0.6998, 0.5899, 0.9587], ["N", 0.0934, 0.2172, 0.8626], ["N", 0.4291, 0.425, 0.5505], ["N", 0.3868, 0.2296, 0.7488], ["Al", 0.8486, 0.0576, 0.8933], ["Al", 0.4461, 0.7324, 0.5044], ["Al", 0.3475, 0.4529, 0.9286], ["N", 0.6797, 0.5732, 0.5479], ["N", 0.8945, 0.2031, 0.4917], ["Al", 0.1648, 0.7174, 0.5154], ["Al", 0.6092, 0.4161, 0.5586], ["O", 0.4276, 0.9863, 0.4712], ["N", 0.7847, 0.027, 0.7558], ["O", 0.4946, 0.3417, 0.8269], ["N", 0.9731, 0.6039, 0.5913], ["Al", 0.5181, 0.822, 0.7135], ["N", 0.6079, 0.8653, 0.668], ["Al", 0.3158, 0.7426, 0.9412], ["N", 0.1334, 0.8187, 0.5598], ["O", 0.805, 0.7065, 0.6574], ["N", 0.7393, 0.9994, 0.5352], ["Al", 0.633, 0.8739, 0.8651]]}, "definitions": "The barrier for holes is the channel's valence edge less the insulator's, and that for electrons is the insulator's conduction edge less the channel's. By our own rule, the glass's valence edge passes over one filled level for every 20 anions, which in oxides usually puts it 0.2 to 0.7 eV under the highest, and with nitrogen can put it further. Its conduction edge passes over up to as many empty levels that are spread over fewer than ten atoms.", "run_times": ["r²SCAN and HSE06 on the channel's crystal in our DFT code (8 atoms): 85 s on 16 vCPUs (Intel Xeon).", "melt, quench and vibrations of the glass with PET-MAD, 6 runs (135 atoms): 2,981 to 3,969 s each on 4 vCPUs (AMD EPYC).", "r²SCAN relaxation of the glass in our DFT code, 6 runs (135 atoms): 101 to 313 s each on 16 vCPUs (AMD EPYC, Intel Xeon).", "levels of the glass in our DFT code, once with HSE06 and twice with dielectric-dependent PBE0, 6 runs (135 atoms): 125 to 267 s each on 16 vCPUs (AMD EPYC).", "melt and quench of the insulator on the channel with PET-MAD, 10 runs (274 atoms): 1,048 to 1,700 s each on 16 vCPUs (AMD EPYC, Intel Xeon).", "r²SCAN relaxation of the stack in our DFT code, 10 runs (274 atoms): 141 to 676 s each on 16 vCPUs (AMD EPYC, Intel Xeon)."]}